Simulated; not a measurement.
{"formula": "VRuAs", "space_group": "F-43m", "property": "second-order optical susceptibility", "method": {"name": "r²SCAN perturbation theory to third order, for the electrons at low frequency with the ions held", "program": "The DFT code, with our own scripts for the figures over directions", "known_error": "In our tests on CdTe, ZnGeP₂, GaAs and ZnO, whose gaps in r²SCAN are under 1.5 eV, the largest entries were 1.2, 1.2, 1.35 and 3.2 times those measured with infrared light (ZnO's by Zu et al., arXiv:2304.14532), and a smaller entry was far rougher."}, "notes": ["The response has local fields but no excitons, and keeps r²SCAN's own gap, which is about 0.4 eV on its k-mesh, though a mesh can miss the band edges.", "d is half of χ⁽²⁾, in Voigt's notation with x, y and z along a, b and c. Symmetry, and Kleinman's at low frequency, gives the entries that aren't listed, and all change sign in the inverted crystal.", "A powder's d is Kurtz and Perry's root mean square over orientations, which ignores phase matching. The largest d is a size, without its sign.", "A direction in square brackets is a lattice vector's."], "caution": "The crystal's structure or ground state is in some doubt; see the notes after the results.", "structure": {"cell": {"a": 5.75}, "sites": [["V", "4a", 0, 0, 0], ["Ru", "4c", 0.25, 0.25, 0.25], ["As", "4b", 0.5, 0.5, 0.5]], "relaxed_in": "r²SCAN", "starting_structure": "a calculated one from the Open Quantum Materials Database"}, "values": {"powder_d_pm_per_V": 19.7, "largest_d_with_pump_and_harmonic_polarised_alike_pm_per_V": 27.0, "light_polarised_for_that_d": "along [111]", "d_pm_per_V": {"d14": 23.4}, "refractive_index": 5.044, "miller_ratio_pm_per_V": 0.001}, "ground_state": {"method": "r²SCAN", "program": "dft", "energy_above_hull_meV_per_atom": 0, "magnetic_order": "none"}, "notes_on_the_results": {"notes": ["Miller's ratio is the powder's d over the cube of the mean linear susceptibility. The run bounds its own numerical error at 0.01 pm/V in an entry of d.", "The remaining notes are on the crystal's structure and ground state.", "Learned potentials relaxed some other structures of this formula and put them higher, and DFT didn't calculate them, so one may still be lower.", "In r²SCAN, a gap as narrow as this crystal's is often half the real one, or less."]}, "run_times": {"this_property": ["r²SCAN DFPT Raman tensors and χ⁽²⁾ with their ground state (3 atoms, 6×6×6 k-mesh, 8×8×8 k-mesh for the density and further k-points of its own for the field's response): 33 s on 16 vCPUs (AMD EPYC)."]}}